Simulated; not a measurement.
{"formula": "Sr2Ir", "space_group": "Fm-3m", "property": "surface energy and work function", "of": {"face": "(1 1 0)", "termination": "Sr2Ir, with Sr2Ir at 2.55 Å beneath it as cut"}, "method": {"name": "r²SCAN on a slab", "program": "dft", "known_error": "In our r²SCAN tests, work functions were 0.2 eV too low on average and up to 0.7 (37 faces of 16 crystals), and five elements' mean surface energies within 21% of measurement; compounds' are untested."}, "notes": ["The surface stress is rough: in our test on one face of a metal, it went from 0.8 to 1.9 N/m with the mesh and the thickness.", "The cut breaks 10.9 Sr–Ir (3.12 Å) and 10.9 Sr–Sr (3.61 Å) bonds per nm², for the two new faces together.", "The slab is bare and stoichiometric. A learned potential (PET-OMat) chose its cut and starting positions, from which r²SCAN relaxed it. A reconstruction may have been missed, and no other thickness was tried.", "The values leave out spin–orbit coupling."], "structure": {"cell": {"a": 7.212}, "sites": [["Sr", "8c", 0.25, 0.25, 0.25], ["Ir", "4a", 0, 0, 0]], "relaxed_in": "r²SCAN", "starting_structure": "a calculated one from the Materials Project", "slab": {"atoms": 18, "thickness_A": 15.3, "surface_cell": {"a": 5.1, "b": 7.21, "gamma": 90.0}}}, "values": {"surface_energy_J_per_m2": 0.7, "work_function_eV": 2.83, "tensile_surface_stress_averaged_over_directions_N_per_m": 0.7, "outer_atoms_move_out_from_slab_middle_A": {"Ir": -0.21, "Sr": 0.04}}, "ground_state": {"method": "r²SCAN", "program": "dft", "energy_above_hull_meV_per_atom": 156, "magnetic_order": "none"}, "notes_on_the_results": {"notes": ["Another cut of this face gives 0.63 J/m²."]}, "run_times": {"this_property": ["The learned potential PET-OMat, first guess at the structure, which DFT may not use (3 atoms): 8 s on 4 vCPUs (AMD EPYC).", "The learned potential PET-OMat, screening and relaxations of candidate slabs, 3 runs (at most 112 atoms): from 42 s (1 face) to 4.9 min (8 faces) on 16 vCPUs (AMD EPYC), summing to 6.3 min.", "r²SCAN relaxation in a fixed cell (12 atoms, 64 k-points, cell with vacuum, 4 steps): 13 s on 4 vCPUs (AMD EPYC 9R45).", "r²SCAN single point, 2 runs: 10 s (3 atoms, 1,936 k-points) and 14 s (12 atoms, 121 k-points, cell with vacuum) on 4 vCPUs (AMD EPYC).", "r²SCAN single point, 2 runs: 25 s (6 atoms, 1,144 k-points) and 26 s (3 atoms, 2,200 k-points) on 16 vCPUs (AMD EPYC).", "r²SCAN relaxation in a fixed cell, 3 runs (cell with vacuum): from 20 s (18 atoms, 40 k-points, 4 steps) to 75 s (27 atoms, 32 k-points, 5 steps) on 16 vCPUs (AMD EPYC), summing to 2.4 min.", "r²SCAN single point, 3 runs (cell with vacuum): from 20 s (18 atoms, 88 k-points) to 65 s (27 atoms, 55 k-points) on 16 vCPUs (AMD EPYC), summing to 2.3 min.", "r²SCAN single point (3 atoms, 2,288 k-points): 54 s on 4 vCPUs (AMD EPYC).", "Together these used 3.3 vCPU-hours.", "These runs were for 4 cuts of its faces together."]}}